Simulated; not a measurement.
{"formula": "Y6N5", "space_group": "C2/m", "property": "orbital make-up of the electronic states", "method": {"name": "r²SCAN, with Löwdin's projections of the states", "program": "our DFT code", "known_error": "In our tests on 61 crystals, our DFT code and VASP agreed within 0.05 eV on a centre and 1 point on a share nine times in ten, but another choice of orbitals often changes a share by 10 to 60% of itself, and typically moves a centre by 0.1 eV, or by 0.3 for an early metal's d and 0.7 for a metal's p."}, "notes": ["Our DFT code projects the states on free atoms' orbitals, made orthogonal by Löwdin's method, and our own script averages over energy, so counts and shares are approximate.", "A shell's centre is the mean energy of the middle 80% of its filled states, over all its element's atoms, and its marks are the means around their 10% and 90% points. Its count includes its share of the bonds, so a formally empty shell has one too.", "What a shell has below the lowest energy that is counted, as in the 2s bands of N, O and F, is left out, so its count can be short.", "Energies are from the Fermi level, and states are counted down to −12 eV. A shell may have gaps between its marks, so its centre is a mean and needn't be a level. Weight in a distant band can pull a mark far out, and the centre too.", "Densities of states are of both spins, and are converged to about 5%, except beside narrow peaks and in dips. Those at the Fermi level are averaged over about 0.1 eV, so beside a steep edge they take in its tail.", "The rest of the states lies in shells that aren't named, such as most elements' outer s, or in no orbital, as between the atoms. Most metals' empty p shells aren't projected on, so their neighbours' counts and shares take in part of that weight.", "The d shell of Y is wide enough to take in part of the neighbours' states, so its weight in the filled states and at the Fermi level can be too high."], "values": {"filled_shells": {"Y 4d": {"electrons_per_atom": 1.6, "centre_eV": -3.01, "lower_mark_eV": -4.6, "upper_mark_eV": -0.5}, "N 2p": {"electrons_per_atom": 4.2, "centre_eV": -3.4, "lower_mark_eV": -4.5, "upper_mark_eV": -2.6}}, "states_at_the_fermi_level_per_eV_per_atom": 0.19, "mean_states_per_eV_per_atom_in_ranges_from_the_fermi_level": {"−1.5 to 0 eV": 0.18, "−0.3 to 0 eV": 0.16, "0 to 0.3 eV": 0.23, "0 to 1.5 eV": 0.29}, "shares_at_the_fermi_level_percent": {"Y 4d": 89, "N 2p": 7, "the rest": 3}, "states_at_the_fermi_level_per_eV_per_atom_of_its_element": {"Y 4d": 0.31, "N 2p": 0.031}}, "structure": {"cell": {"a": 6.032, "b": 10.429, "c": 6.03, "beta": 109.64}, "sites": [["Y", "4i", 0.2391, 0, 0.7615], ["Y", "8j", 0.2416, 0.1738, 0.2466], ["N", "2a", 0, 0, 0], ["N", "4g", 0, 0.3318, 0], ["N", "4h", 0, 0.1668, 0.5]], "relaxed_in": "r²SCAN", "starting_structure": "a calculated one from the Alexandria database"}, "ground_state": {"method": "r²SCAN", "program": "our DFT code", "energy_above_hull_meV_per_atom": 10, "magnetic_order": "none"}, "notes_on_the_results": {"notes": ["Within 1.5 eV of the Fermi level the density of states, per eV and atom and averaged over about 0.1 eV, is highest (0.62) at −0.65 eV. It stays above half of that from −0.83 to −0.53 eV. Unaveraged, it is under 0.002, as in a gap or a very light band, from about −2.24 to −1.24 eV."]}, "run_times": {"this_property": ["Our DFT code, r²SCAN single point with density of states (11 atoms, 294 k-points, 2,028-point k-mesh for the density of states): 28 s on 16 vCPUs (AMD EPYC)."]}}